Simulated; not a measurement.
{"formula": "MgNiP", "space_group": "P4/nmm", "property": "relaxed structure and formation energy", "method": {"name": "r²SCAN", "program": "dft", "known_error": "On compounds other than oxides and halides in our tests, it missed measured formation enthalpies by 0.06 eV per atom and volumes by 1.6% on average. Its competing phases and elements may have used any of our builds. Put on one zero, their energies agreed within 0.13 meV per atom in nine of ten, but about one magnetic run in fifty ended in another state."}, "notes": ["A learned potential took the relaxation's first steps, and DFT finished it. No distortion of lower symmetry was looked for, except any that an order of spins or orbitals brings, so the crystal may be unstable against one.", "The hull is built from a list of measured and predicted phases of these elements, in the same method. Most of those were relaxed by a learned potential and then loosely by DFT, which in a few left the potential's cell as it was.", "In our tests the cohesive energies of 22 transition metals missed by 0.4 eV per atom on average, and a compound carries its elements' errors in proportion.", "The states at the Fermi level are averaged over about 0.1 eV.", "The formation energy is relative to hcp Mg, ferromagnetic fcc Ni and black P (measured enthalpies usually start from red P or else from white P, which lies higher)."], "caution": "Some of these results are doubtful; see the notes after them.", "values": {"formation_energy_eV_per_atom": -0.641, "energy_above_hull_meV_per_atom": 35, "cohesive_energy_eV_per_atom": 3.89, "band_gap_eV": 0.0, "states_at_fermi_level_per_eV_per_atom": 0.49, "unenhanced_sommerfeld_coefficient_mJ_per_K2_per_mol_of_atoms": 1.16, "density_g_per_cm3": 4.51, "volume_Å3_per_atom": 13.98, "magnetic_order": "none", "dimensions_of_bonding": 3, "is_polar": false, "nearest_neighbours_Å": {"Ni–P": 2.31, "Mg–P": 2.61}, "neighbours": {"Mg": "5 P (1 at 2.61 and 4 at 2.74 Å) and 4 Ni at 2.70 Å [1 more P at 3.26 Å]", "Ni": "4 P at 2.31 Å, 4 Ni at 2.67 Å and 4 Mg at 2.70 Å [NiP₄ tetrahedron]", "P": "4 Ni at 2.31 Å and 5 Mg (1 at 2.61 and 4 at 2.74 Å)"}, "shortest_distances_of_other_pairs_Å": {"Mg–Mg": 3.34}, "lowest_mixture_of_other_formulas": [{"formula": "Mg2Ni7P4", "space_group": "Pmn2_1", "share_of_atoms": 0.481, "formation_energy_eV_per_atom": -0.593, "structure_is_by_analogy": true}, {"formula": "Mg3P2", "space_group": "Ia-3", "share_of_atoms": 0.37, "formation_energy_eV_per_atom": -0.824, "structure_is_from": "the Materials Project"}, {"formula": "MgNi2P", "space_group": "Pnma", "share_of_atoms": 0.148, "formation_energy_eV_per_atom": -0.576, "structure_is_from": "the Materials Project"}], "energy_above_that_mixture_meV_per_atom": 35}, "structure": {"origin_choice": 2, "cell": {"a": 3.781, "c": 5.868}, "sites": [["Mg", "2c", 0.25, 0.25, 0.3294], ["Ni", "2a", 0.75, 0.25, 0], ["P", "2c", 0.25, 0.25, 0.7742]], "relaxed_in": "r²SCAN", "before_relaxation": {"source": "a calculated one from the Alexandria database", "space_group": "P4/nmm", "origin_choice": 2, "cell": {"a": 3.811, "c": 5.903}, "sites": [["Mg", "2c", 0.25, 0.25, 0.331], ["Ni", "2a", 0.75, 0.25, 0], ["P", "2c", 0.25, 0.25, 0.7736]]}}, "notes_on_the_results": {"notes": ["Through its 5 P, Mg shares edges with 8 Mg and 4 Ni, and corners with 4 Mg (Mg–P–Mg 154°) and 12 Ni. Through its 4 P, Ni shares edges with 4 Mg and 4 Ni, and corners with 12 Mg and 4 Ni (Ni–P–Ni 110°).", "Another structure of this formula, one from OQMD in space group Pnma, lies 13 meV per atom below the crystal. That structure has a formation energy of −0.653 eV per atom and 13.4 Å³ per atom, and is listed with 12 atoms in its primitive cell. On its own mesh of k-points, that structure's gap is zero in r²SCAN.", "No lower state came from starting with parallel or opposed spins."]}, "run_times": {"relaxation_and_ground_state": ["The learned potential PET-OMat, first guess at the structure, which DFT may not use (6 atoms): 11 s on 4 vCPUs (AMD EPYC).", "r²SCAN single point, 13 runs: from 6 s (6 atoms, 384 k-points, light settings) to 15 s (12 atoms, 200 k-points, spin-polarised, light settings) on 4 vCPUs (AMD EPYC), summing to 2.0 min.", "r²SCAN single point (12 atoms, 250 k-points, spin-polarised, light settings): 8 s on 16 vCPUs (AMD EPYC).", "r²SCAN relaxation (6 atoms, 490 k-points, 4 steps): 11 s on 4 vCPUs (AMD EPYC).", "r²SCAN single point with band energies (6 atoms, 512 k-points, bands at 224 k-points): 13 s on 4 vCPUs (AMD EPYC).", "Together these used 12 vCPU-minutes."]}}